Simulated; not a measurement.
{"formula": "BiSnBS4", "space_group": "P2_1", "property": "Bader charges", "method": {"name": "r²SCAN+rVV10, with Bader's analysis of the density", "program": "our DFT code", "known_error": "In our tests on over 100 crystals, our DFT code's and VASP's mean charges of an element differed by 0.01 e in the median, and by about 0.3 e at most, in perchlorates, where our DFT code's match a calculation with all the electrons."}, "notes": ["Sites are numbered by element in the order of the structure's list, and are given only where an element's atoms differ by 0.05 e or more.", "A Bader charge is not an oxidation state: in a salt it's usually smaller, and in an alloy it also counts how the atoms share the space.", "Our own script averages the atoms' charges, and gives any maximum of the density on a bond between two like atoms of a non-metal or metalloid to those atoms.", "The values leave out spin–orbit coupling.", "The remaining notes are on the crystal's structure and ground state.", "Without spin–orbit coupling, the gap in r²SCAN+rVV10 of a compound of Pb, Bi or Po can be far wider than the real one, as it is in PbTe and Bi₂Te₃.", "With spin–orbit coupling a gap in r²SCAN+rVV10 is usually too narrow, so it needn't be nearer the real one than the gap without."], "values": {"mean_charges_e": {"Bi": 1.33, "Sn": 1.1, "B": 1.77, "S": -1.05}, "charges_of_unlike_sites_e": {"S1": -1.16, "S2": -0.91, "S3": -1.06, "S4": -1.08}, "mean_basin_volumes_Å3": {"Bi": 24.4, "Sn": 24.5, "B": 3.9, "S": 27.5}}, "structure": {"cell": {"a": 5.979, "b": 6.267, "c": 9.124, "beta": 107.63}, "sites": [["Bi", "2a", 0.1919, 0, 0.355], ["Sn", "2a", 0.2301, 0.0724, 0.9426], ["B", "2a", 0.3468, 0.4963, 0.3032], ["S", "2a", 0.0651, 0.4929, 0.3398], ["S", "2a", 0.0967, 0.4801, 0.9218], ["S", "2a", 0.4931, 0.251, 0.2826], ["S", "2a", 0.5035, 0.7403, 0.2988]], "relaxed_in": "r²SCAN+rVV10", "starting_structure": "a guess, made by putting other elements into another crystal's structure, and relaxing or resizing it with learned potentials"}, "ground_state": {"method": "r²SCAN+rVV10", "program": "our DFT code", "energy_above_hull_meV_per_atom": 0, "magnetic_order": "none"}, "run_times": {"this_property": ["Our DFT code, r²SCAN+rVV10 single point with Bader charges (14 atoms, 120 k-points): 14 s on 16 vCPUs (AMD EPYC)."]}}